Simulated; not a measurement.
{"formula": "Pd2Cu6Ge", "space_group": "C2/m", "property": "plasma frequency and Fermi velocity", "method": {"name": "r²SCAN", "program": "The DFT code and BoltzTraP2 26.3.1", "known_error": "In our tests on 28 metals, its plasma frequencies missed the measured ones by 13% in the median and were mostly too high, most of all in the magnets Fe and FeSn, at 1.7 and 2.6 times the measured."}, "notes": ["BoltzTraP2 interpolated the bands from 1397 irreducible k-points. The sums over the Fermi surface are at 300 K, without spin–orbit coupling. The plasma frequency is Drude's, unscreened. All electrons are taken to have one mean free path λ, which isn't calculated. Correlations that make electrons heavier are left out."], "structure": {"cell": {"a": 7.446, "b": 4.927, "c": 6.512, "beta": 101.67}, "sites": [["Pd", "4i", 0.3163, 0, 0.9262], ["Cu", "4i", 0.2492, 0, 0.4987], ["Cu", "8j", 0.0327, 0.2553, 0.6898], ["Ge", "2a", 0, 0, 0]], "relaxed_in": "r²SCAN", "starting_structure": "a calculated one from the Alexandria database"}, "values": {"plasma_frequency_eV": 5.51, "rms_fermi_velocity_1e5_m_per_s": 7.14, "resistivity_times_mean_free_path_1e-16_ohm_m2": 12.0, "lowest_plasma_frequency_eV": 4.88, "highest_plasma_frequency_eV": 6.3, "resistivity_times_mean_free_path_along_best_axis_1e-16_ohm_m2": 9.44, "resistivity_times_mean_free_path_along_worst_axis_1e-16_ohm_m2": 15.0}, "ground_state": {"method": "r²SCAN", "program": "dft", "energy_above_hull_meV_per_atom": 104, "magnetic_order": "none"}, "notes_on_the_results": {"notes": ["The plasma frequency is 6.30 eV at 9° from a, 5.23 along b and 4.88 at 9° from the normal to the ab plane, with a root mean square of 5.51. On their own k-mesh, these sums have 0.30 states per eV and atom at the Fermi level.", "The resistivity times λ is 9.44 × 10⁻¹⁶ Ω m² at 9° from a, 12.9 along b and 15.0 at 9° from the normal to the ab plane, with a harmonic mean of 12.0."]}, "run_times": {"this_property": ["r²SCAN single point with band energies, 6 runs (9 atoms, 405 k-points): from 11 s (bands at 320 k-points) to 22 s (bands at 699 k-points) on 16 vCPUs, summing to 99 s.", "BoltzTraP2, band interpolation and Boltzmann transport, 3 runs (9 atoms): from 10 s (5 bands, 204 irreducible k-points) to 17 s (6 bands, 1,397 irreducible k-points) on 4 vCPUs (AMD EPYC), summing to 38 s.", "Together these used 29 vCPU-minutes."]}}